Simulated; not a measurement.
{"formula": "Ca6PoSe5", "space_group": "C2/m", "property": "effective masses", "method": {"name": "r²SCAN+rVV10 without spin–orbit coupling or phonons, as the bare bands' conductivity masses, averaged over each edge's carriers at 300 K", "program": "The DFT code and BoltzTraP2 26.3.1", "known_error": "Without spin–orbit coupling, masses in compounds of Tl, Pb, Bi, Po or At can be far off, and in our tests on two lead chalcogenides were about four times the measured ones or more."}, "notes": ["A carrier's mass is the harmonic mean over directions.", "The distance to the next band is the least at one k-point, among the states within 0.1 eV of the edge.", "Spin–orbit coupling on its heavy atoms can change the masses markedly.", "Coordinates of k are in the reciprocal axes of the conventional cell.", "The remaining notes are on the crystal's structure and ground state.", "Nearly all the compounds of Po from which the hull is built are copies of like elements' compounds, so a missing competing phase is likelier than usual.", "Without spin–orbit coupling, the gap in r²SCAN+rVV10 of a compound of Pb, Bi or Po can be far wider than the real one, as it is in PbTe and Bi₂Te₃.", "With spin–orbit coupling a gap in r²SCAN+rVV10 is usually too narrow, so it needn't be nearer the real one than the gap without."], "structure": {"cell": {"a": 7.368, "b": 12.753, "c": 7.359, "beta": 109.52}, "sites": [["Ca", "4i", 0.2621, 0, 0.7425], ["Ca", "8j", 0.2402, 0.3257, 0.7439], ["Po", "2a", 0, 0, 0], ["Se", "2d", 0, 0.5, 0.5], ["Se", "4g", 0, 0.3334, 0], ["Se", "4h", 0, 0.1644, 0.5]], "relaxed_in": "r²SCAN+rVV10", "starting_structure": "a guess, made by putting other elements into another crystal's structure, with its cell estimated from like compounds, by learned potentials and a fit to DFT's volumes"}, "values": {"electron_mass_mₑ": 0.4, "electron_masses_by_direction_mₑ": {"at 6° from [10−1]": 0.39, "at 6° from [101]": 0.4, "along b": 0.41}, "electron_density_of_states_mass_mₑ": 1.0, "effective_density_of_conduction_states_at_300_K_per_cm3": 2.5e+19, "conduction_bottom_at": "zone-boundary point k = (0.5, 0.5, −0.5)", "distance_to_the_next_conduction_band_eV": 0.6, "hole_mass_mₑ": 0.67, "hole_masses_by_direction_mₑ": {"at 13° from [101]": 0.46, "along b": 0.85, "at 12° from [10−1]": 0.89}, "hole_density_of_states_mass_mₑ": 0.72, "effective_density_of_valence_states_at_300_K_per_cm3": 1.5e+19, "valence_top_at": "Γ", "distance_to_the_next_valence_band_eV": 0.0}, "ground_state": {"method": "r²SCAN+rVV10", "program": "dft", "energy_above_hull_meV_per_atom": 27, "magnetic_order": "none"}, "run_times": {"this_property": ["r²SCAN+rVV10 single point with band energies, 6 runs (12 atoms, 3×3×3 k-mesh): from 19 s (bands at 63 k-points) to 59 s (bands at 320 k-points) on 16 vCPUs (Intel Xeon), summing to 4.0 min.", "BoltzTraP2, band interpolation and Boltzmann transport (12 atoms, 5 bands, 708 irreducible k-points): 31 s on 4 vCPUs (AMD EPYC).", "Together these used 66 vCPU-minutes."]}}